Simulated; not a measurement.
{"formula": "InPS4", "space_group": "I-4", "property": "large polarons", "method": {"name": "r²SCAN, by Fröhlich's model and Feynman's solution of it, from the band masses, the Born charges and the vibrations at Γ", "program": "dft", "known_error": "In our tests on six simple semiconductors and halides, the electrons' coupling lay within 20% of the value that follows from measurements in five (listed by Devreese, arXiv:cond-mat/0004497) and was half of it in CuCl (whose measured phonon we took from memory), and holes, edges of d or f bands and compounds of Pb, Bi or Po weren't tested."}, "notes": ["Spin–orbit coupling is left out. Where the edge is made of the p, d or f levels of In, it can change a mass severalfold, and the other values change with the mass.", "Masses are in electron masses, at the polar phonons' energy from each band edge, and α is the Fröhlich coupling. The model leaves out short-range forces, which can trap a carrier whatever its α.", "Here k is in the reciprocal vectors of the cell that is given.", "The remaining notes are on the crystal's structure and ground state.", "The gap in r²SCAN is typically 20 to 30% too narrow, by our tests."], "caution": "The crystal's structure or ground state is in some doubt; see the notes after the results.", "structure": {"cell": {"a": 5.757, "c": 9.043}, "sites": [["In", "2a", 0, 0, 0], ["P", "2c", 0, 0.5, 0.25], ["S", "8g", 0.1953, 0.2688, 0.3693]], "relaxed_in": "r²SCAN", "starting_structure": "a measured one from the Crystallography Open Database"}, "values": {"electron_frohlich_coupling": 1.16, "electron_polaron_binding_meV": 34, "electron_polaron_mass_m_e": 0.53, "hole_frohlich_coupling": 1.7, "hole_polaron_binding_meV": 50, "hole_polaron_mass_m_e": 1.3, "mean_longitudinal_polar_phonon_meV": 29}, "ground_state": {"method": "r²SCAN", "program": "dft", "energy_above_hull_meV_per_atom": 0, "magnetic_order": "none"}, "notes_on_the_results": {"notes": ["ε∞ is 5.11 and ε₀ is 8.48, and 1/ε∞ − 1/ε₀, as a mean over directions, is 0.0768. The longitudinal polar modes that screen most lie between 11 and 71 meV. One mean stands for them only roughly.", "Electrons, at Γ: the conductivity mass is 0.43, and α uses ⟨√m⟩² = 0.43. Summed over the polar modes, α is 1.16, and with a mean phonon of 29 meV the length √(ħ/2mω) is 17.5 Å. The polaron is bound by 34.0 meV, and its mass is 0.53. Another valley at the zone-boundary point k = (0.5, 0.5, 0), 0.06 eV further from the gap, is left out.", "Holes, at the zone-boundary point k = (0.5, 0.5, 0): the conductivity mass is 0.90, and α uses ⟨√m⟩² = 0.94. Summed over the polar modes, α is 1.70, and with a mean phonon of 29 meV the length √(ħ/2mω) is 11.8 Å. The polaron is bound by 50.3 meV, and its mass is 1.3.", "The remaining notes are on the crystal's structure and ground state.", "Learned potentials relaxed some other structures of this formula and put them higher, and DFT didn't calculate them, so one may still be lower."]}, "run_times": {"this_property": ["r²SCAN DFPT Γ-point phonons, permittivity and Born charges with their ground state (6 atoms, 5×5×5 k-mesh, 5×5×5 k-mesh for the density and further k-points of its own for the field's response): 17 s on 16 vCPUs (AMD EPYC).", "r²SCAN single point with band energies, 5 runs (6 atoms, 4×4×4 k-mesh): from 5 s (bands at 29 k-points) to 13 s (bands at 91 k-points) on 4 vCPUs (AMD EPYC), summing to 40 s.", "Together these used 7.2 vCPU-minutes."]}}